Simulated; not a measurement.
{"formula": "Rh5Ir2Pt5", "space_group": "C2/m", "property": "electric field gradients and quadrupole couplings", "method": {"name": "r²SCAN", "program": "dft", "known_error": "These runs use's own PAW data, which differ from the ground state's."}, "notes": ["The gradients are for atoms at rest. Vzz is the tensor's principal value of largest size. A coupling is the size of eQVzz/h, for the isotope's tabulated quadrupole moment Q (Stone, IAEA, INDC(NDS)-0833, 2021). A site's number counts its element's sites in the structure's order.", "Spin–orbit coupling is left out, which can move the gradients at and beside Ir and Pt. In our tests it moved some heavy elements' by next to nothing, and Bi's in Bi₂Se₃ by over half."], "caution": "Some of these results are doubtful; see the notes after them.", "structure": {"cell": {"a": 11.614, "b": 3.858, "c": 8.653, "beta": 116.66}, "sites": [["Rh", "2a", 0, 0, 0], ["Rh", "4i", 0.1666, 0, 0.499], ["Rh", "4i", 0.2526, 0, 0.2535], ["Ir", "4i", 0.0835, 0, 0.7467], ["Pt", "2d", 0, 0.5, 0.5], ["Pt", "4i", 0.333, 0, 0.9992], ["Pt", "4i", 0.4154, 0, 0.7483]], "relaxed_in": "r²SCAN", "starting_structure": "a calculated one from the Alexandria database"}, "values": {"sites": {"Rh1": {"Vzz_1e21_V_per_m2": null}, "Rh2": {"Vzz_1e21_V_per_m2": -0.53, "asymmetry": 0.05}, "Rh3": {"Vzz_1e21_V_per_m2": null}, "Ir": {"Vzz_1e21_V_per_m2": -0.9, "asymmetry": 0.59, "Vzz_axis": "along c", "isotope": "191Ir", "quadrupole_coupling_size_MHz": 17.7, "highest_NQR_line_MHz": 9.37}, "Pt1": {"Vzz_1e21_V_per_m2": 2.04, "asymmetry": 0.57}, "Pt2": {"Vzz_1e21_V_per_m2": -1.31, "asymmetry": 0.86}, "Pt3": {"Vzz_1e21_V_per_m2": -1.43, "asymmetry": 0.18}}}, "ground_state": {"method": "r²SCAN", "program": "dft", "energy_above_hull_meV_per_atom": 50, "magnetic_order": "none"}, "notes_on_the_results": {"notes": ["In 10²¹ V/m², Vzz comes out as +0.31 (asymmetry 0.76) at Rh1 and +0.39 (asymmetry 0.28) at Rh3. That isn't given as a value, since it changes much with the k-points.", "At Ir, a coarser mesh of k-points changes the gradient by 21%.", "By Löwdin's projections in the DFT code, Ir's d orbitals hold 7.87 electrons, and dxy + dx²−y² − (dxz + dyz)/2 − dz² is −0.02, with z along the axis of Vzz. These counts move charge from anions to cations, so they compare only between sites with like neighbours, and to about 0.03 electron. A positive imbalance makes Vzz more positive, but uneven p orbitals, which aren't counted, often outweigh it.", "The gradient at Pt1, Pt2 and Pt3 is what is left of large parts that cancel.", "The gradient at Ir is less sure than the known error says.", "At Rh2, Pt1, Pt2 and Pt3, a coarser mesh of k-points may change the gradient by up to a quarter, or by 0.04 × 10²¹ V/m² where it is small.", "We haven't compared a gradient at Pt1, Pt2 and Pt3 with measurement, so the known error doesn't cover it.", "Where the asymmetry is near 1, Vzz's sign and axis say little."]}, "run_times": {"this_property": ["r²SCAN single point with electric field gradients (12 atoms, 1,152 k-points): 48 s on 16 vCPUs (Intel Xeon).", "r²SCAN single point with electric field gradients on a coarser k-mesh as a check (12 atoms, 525 k-points): 46 s on 4 vCPUs (Intel Xeon).", "r²SCAN single point (12 atoms, 525 k-points): 46 s on 16 vCPUs (Intel Xeon).", "Together these used 28 vCPU-minutes."]}}